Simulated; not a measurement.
{"formula": "CaBiVO5", "space_group": "Pbca", "property": "effective masses", "method": {"name": "r²SCAN without spin–orbit coupling or phonons, as the bare bands' conductivity masses, averaged over each edge's carriers at 300 K", "program": "The DFT code and BoltzTraP2 26.3.1"}, "notes": ["A carrier's mass is the harmonic mean over directions.", "The distance to the next band is the least at one k-point, among the states within 0.1 eV of the edge.", "Spin–orbit coupling on its heavy atoms can change the masses markedly.", "Values are capped at 50 mₑ. A heavier mass is only rough, and the interpolation's noise can make it far too light.", "Coordinates of k are in the reciprocal axes of the conventional cell.", "The remaining notes are on the crystal's structure and ground state.", "With spin–orbit coupling a gap in r²SCAN is usually too narrow, so it needn't be nearer the real one than the gap without."], "caution": "Some of these results are doubtful; see the notes after them.", "values": {"electron_mass_mₑ": 7.5, "electron_masses_by_direction_mₑ": {"along c": 4.7, "along a": 5.6, "along b": "over 50"}, "electron_density_of_states_mass_mₑ": 7.4, "effective_density_of_conduction_states_at_300_K_per_cm3": 5e+20, "conduction_bottom_at": "Γ", "distance_to_the_next_conduction_band_eV": 0.0, "hole_mass_mₑ": 6.8, "hole_masses_by_direction_mₑ": {"along a": 4.8, "along b": 7.1, "along c": 11}, "hole_density_of_states_mass_mₑ": 8.5, "effective_density_of_valence_states_at_300_K_per_cm3": 6.2e+20, "valence_top_at": "near k = (0.27, 0, 0)", "distance_to_the_next_valence_band_eV": 0.0}, "structure": {"cell": {"a": 5.442, "b": 15.605, "c": 11.184}, "sites": [["Ca", "8c", 0.0059, 0.0527, 0.1408], ["Bi", "8c", 0.044, 0.7326, 0.1526], ["V", "8c", 0.0125, 0.0979, 0.5964], ["O", "8c", 0.0544, 0.1944, 0.6737], ["O", "8c", 0.1246, 0.5237, 0.8172], ["O", "8c", 0.1707, 0.623, 0.0254], ["O", "8c", 0.2057, 0.5669, 0.5476], ["O", "8c", 0.2445, 0.1555, 0.2682]], "relaxed_in": "r²SCAN", "starting_structure": "a measured one from the Crystallography Open Database"}, "ground_state": {"method": "r²SCAN", "program": "dft", "energy_above_hull_meV_per_atom": 0, "magnetic_order": "none"}, "notes_on_the_results": {"notes": ["Electrons, whose edge lies at Γ: 4.74 mₑ along c, 5.63 along a and 110 along b, with a harmonic mean of 7.54. Their density-of-states mass, with all bands and valleys, is 7.37 mₑ. At the edge's own wavevector, the next band lies 0.02 eV higher. Among the states within 0.1 eV of the edge, that vertical distance falls to zero.", "With spin–orbit coupling the conduction bottom is at the zone-boundary point k = (0, 0.5, 0), so the electrons' masses may differ from these.", "The remaining notes are on the crystal's structure and ground state.", "Learned potentials relaxed some other structures of this formula and put them higher, and DFT didn't calculate them, so one may still be lower.", "The ground state's band edges weren't searched for again with spin–orbit coupling, so its gap with that may be too wide.", "Without spin–orbit coupling, a wide gap in r²SCAN of an oxide of Bi is typically within about 10% of the measured edge of absorption."], "on_the_method": {"known_error": "We have no test on bands as narrow as its electrons' and holes', whose masses depend strongly on the functional, and whose real carriers often hop as small polarons."}}, "run_times": {"this_property": ["r²SCAN single point with band energies, 6 runs (64 atoms, 12 k-points): from 11 s (bands at 2 k-points) to 4.9 min (bands at 320 k-points) on 16 vCPUs (AMD EPYC), summing to 15 min.", "BoltzTraP2, band interpolation and Boltzmann transport (64 atoms, 28 bands, 288 irreducible k-points): 6 s on 4 vCPUs (AMD EPYC).", "Together these used 4.0 vCPU-hours."]}}